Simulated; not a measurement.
{"formula": "Ba2BiCu3O6", "space_group": "P4/mmm", "property": "altermagnetism and spin splitting", "method": {"name": "r²SCAN+U (U = 3 eV on Cu)", "program": "dft", "known_error": "Its classing of a given order agreed with a second analysis for all 137 antiferromagnets in our tests, so it is as sure as the calculated order and structure."}, "notes": ["The values leave out spin–orbit coupling.", "The remaining notes are on the crystal's structure and ground state.", "In our tests on ten oxides and oxychlorides of divalent Cu, the gap in r²SCAN with a U missed measured ones by 0.4 eV on average, and was from 1.0 too narrow to 0.4 too wide.", "r²SCAN+U can choose the wrong magnetic order, or give one to a crystal that really has none.", "Where Cu is beyond divalent, the gap and the moments can be false: r²SCAN with a U gave both to LaCuO₃, whose films are paramagnetic metals (Wang et al., arXiv:2504.07369, 2025)."], "values": {"is_altermagnet": false, "largest_spin_moment_within_a_sphere_μB": 0.6}, "structure": {"cell": {"a": 3.894, "c": 11.968}, "sites": [["Ba", "2g", 0, 0, 0.3084], ["Bi", "1a", 0, 0, 0], ["Cu", "1d", 0.5, 0.5, 0.5], ["Cu", "2h", 0.5, 0.5, 0.1469], ["O", "2h", 0.5, 0.5, 0.3487], ["O", "4i", 0, 0.5, 0.1298]], "relaxed_in": "r²SCAN+U (U = 3 eV on Cu)", "starting_structure": "a calculated one from the Alexandria database"}, "ground_state": {"method": "r²SCAN+U", "program": "dft", "energy_above_hull_meV_per_atom": 38, "magnetic_order": "antiferromagnetic"}, "notes_on_the_results": {"notes": ["In the calculated order, spins are opposed in all of the Cu2–Cu2 pairs at 3.52 Å and in all at 3.89 Å. An element's sites are numbered as they come in the structure. The real crystal's pattern can be another.", "It isn't an altermagnet, since a translation takes one spin's atoms to the other's, which makes the two spins' bands the same at every k-point. None of the orders that were searched is one."]}}